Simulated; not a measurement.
{"formula": "Ac2CuPdO6", "space_group": "P2_1/c", "property": "relaxed structure and formation energy", "method": {"name": "r²SCAN+U (U = 3 eV on Cu)", "program": "dft", "known_error": "On oxides, oxysalts and halides of mono- and divalent Cu in our tests, each left out of the fit of its elements' energies, it missed measured formation enthalpies by 0.02 eV per atom on average."}, "notes": ["A learned potential took the relaxation's first steps, and DFT finished it. No distortion of lower symmetry was looked for, except any that an order of spins or orbitals brings, so the crystal may be unstable against one.", "The values with spin–orbit coupling rest on a further run, with no atom moved and the spins started along c. All the others leave it out.", "The hull is built from a list of measured and predicted phases of these elements, in the same method. Most of those were relaxed by a learned potential and then loosely by DFT, which in a few left the potential's cell as it was.", "The energies of the metals with a U, and of O₂, F₂ and Cl₂, each have a shift that is fitted to measured formation enthalpies.", "A label such as O1 counts that element's sites, in the structure's order.", "Our list of phases has no other structure of this formula, so none was compared.", "Actinium has no stable isotope, so this crystal is radioactive.", "Its gap is called direct or indirect in the zone of the magnetic cell, which is twice as large as the crystal's primitive cell and folds its bands.", "In our tests on ten oxides and oxychlorides of divalent Cu, the gap in r²SCAN with a U missed measured ones by 0.4 eV on average, and was from 1.0 too narrow to 0.4 too wide.", "r²SCAN+U can choose the wrong magnetic order, or give one to a crystal that really has none.", "Where Cu is beyond divalent, the gap and the moments can be false: r²SCAN with a U gave both to LaCuO₃, whose films are paramagnetic metals (Wang et al., arXiv:2504.07369, 2025)."], "caution": "Some of these results are doubtful; see the notes after them.", "values": {"formation_energy_eV_per_atom": -2.306, "energy_above_hull_meV_per_atom": 0, "band_gap_eV": 0.95, "gap_is_direct": false, "least_direct_gap_eV": 1.03, "density_g_per_cm3": 9.26, "volume_Å3_per_atom": 12.92, "magnetic_order": "antiferromagnetic", "kind_of_order_is_decided_in_this_method": true, "net_moment_μB_per_formula_unit": 0.0, "formation_energy_with_spin_orbit_eV_per_atom": -2.303, "band_gap_with_spin_orbit_eV": 0.86, "dimensions_of_bonding": 3, "is_polar": false, "nearest_neighbours_Å": {"Cu–O": 1.98, "Pd–O": 2.01, "Ac–O": 2.54}, "neighbours": {"Cu": "6 O (4 at 1.98 and 2 at 2.21 Å) [CuO₆ octahedron, uneven bonds, angles 87 to 93°]", "Pd": "6 O (2 at 2.01 and 4 at 2.02 Å) [PdO₆ octahedron]", "Ac": "10 O at 2.54 to 3.04 Å [2 more O at 3.32 to 3.36 Å]", "O1": "1 Cu at 1.98 Å, 1 Pd at 2.02 Å (Cu–O–Pd 158°) and 3 Ac (1 at 2.55, 1 at 2.78 and 1 at 2.85 Å)", "O2": "1 Cu at 1.98 Å, 1 Pd at 2.02 Å (Cu–O–Pd 159°) and 3 Ac (1 at 2.55, 1 at 2.80 and 1 at 2.87 Å)", "O3": "1 Pd at 2.01 Å, 1 Cu at 2.21 Å (Pd–O–Cu 164°) and 4 Ac at 2.54 to 3.04 Å"}, "shortest_distances_of_other_pairs_Å": {"Cu–Ac": 3.36, "Pd–Ac": 3.36, "Ac–Ac": 3.88, "Cu–Pd": 3.93}, "lowest_mixture_of_other_formulas": [{"formula": "AcCuO3", "space_group": "Pm-3m", "share_of_atoms": 0.5, "formation_energy_eV_per_atom": -2.279, "structure_is_by_analogy": true}, {"formula": "Ac2Pd2O5", "space_group": "P4_2/m", "share_of_atoms": 0.281, "formation_energy_eV_per_atom": -2.444, "structure_is_by_analogy": true}, {"formula": "Ac4Pd6O19", "space_group": "I23", "share_of_atoms": 0.181, "formation_energy_eV_per_atom": -1.782, "structure_is_from": "Alexandria"}, {"formula": "Ac2O2(O2)", "space_group": "C2/m", "share_of_atoms": 0.037, "formation_energy_eV_per_atom": -3.186, "structure_is_by_analogy": true}], "energy_above_that_mixture_meV_per_atom": -36}, "structure": {"cell": {"a": 5.568, "b": 5.543, "c": 10.011, "beta": 123.26}, "sites": [["Cu", "2a", 0, 0, 0], ["Pd", "2d", 0.5, 0, 0.5], ["Ac", "4e", 0.2427, 0.0258, 0.7493], ["O", "4e", 0.1813, 0.2177, 0.4677], ["O", "4e", 0.2504, 0.7132, 0.4691], ["O", "4e", 0.314, -0.0011, 0.2619]], "relaxed_in": "r²SCAN+U (U = 3 eV on Cu)", "before_relaxation": {"source": "a calculated one from the Alexandria database", "space_group": "P2_1/c", "cell": {"a": 5.758, "b": 5.714, "c": 9.891, "beta": 125.55}, "sites": [["Cu", "2a", 0, 0, 0], ["Pd", "2d", 0.5, 0, 0.5], ["Ac", "4e", 0.2443, 0.0314, 0.7496], ["O", "4e", 0.1824, 0.2215, 0.4626], ["O", "4e", 0.2404, 0.7198, 0.4626], ["O", "4e", 0.3169, 0.0099, 0.248]]}}, "notes_on_the_results": {"notes": ["Through its 6 O, Cu shares faces with 4 Ac, edges with 4 Ac, and corners with 6 Pd. Through its 6 O, Pd shares faces with 4 Ac, edges with 4 Ac, and corners with 6 Cu. Through its 10 O, Ac shares faces with 2 Cu, 2 Pd and 2 Ac, edges with 2 Cu, 2 Pd and 4 Ac, and corners with 8 Ac.", "The formation energy is relative to Cu's fitted energy, fcc Pd (ferromagnetic in r²SCAN, unlike the real metal; the moments lower that metal by about 10 meV per Pd atom), fcc Ac and O₂'s fitted energy.", "Occupations of the d shells' natural orbitals, out of 1 for each spin, with U = 3 eV on Cu: Cu, majority 1.00 × 3, 0.97 × 2 and minority 1.00 × 2, 0.99, 0.96, 0.37.", "The electrons with a U may settle in several states, and this is the lowest that a search found in this cell."]}, "run_times": {"relaxation_and_ground_state": ["The learned potential PET-MAD, first guess at the structure, which DFT may not use (20 atoms): 9 s on 4 vCPUs (AMD EPYC).", "r²SCAN+U single point, 17 runs (spin-polarised): from 29 s (20 atoms, 60 k-points, light settings) to 3.1 min (40 atoms, 80 k-points) on 16 vCPUs (Intel Xeon), summing to 23 min.", "r²SCAN+U single point, 2 runs (20 atoms): 34 s (60 k-points, light settings) and 1.9 min (36 k-points, spin-polarised) on 4 vCPUs (Intel Xeon).", "r²SCAN+U search for the lowest filling of the orbitals, 2 runs (spin-polarised, light settings): 1.7 min (40 atoms, 9 k-points) and 4.9 min (20 atoms, 12 k-points) on 4 vCPUs (Intel Xeon).", "r²SCAN+U relaxation, 2 runs (spin-polarised): 6.6 min (40 atoms, 48 k-points, 6 steps) and 14 min (20 atoms, 150 k-points, 14 steps) on 16 vCPUs (Intel Xeon).", "r²SCAN+U single point with band energies, 4 runs (40 atoms, spin-polarised): from 63 s (32 k-points, bands at 15 k-points) to 6.6 min (80 k-points, bands at 109 k-points) on 16 vCPUs (Intel Xeon), summing to 14 min.", "r²SCAN+U+SOC single point with band energies (40 atoms, 32 k-points, bands at 15 k-points): 13 min on 32 vCPUs (Intel Xeon).", "Together these used 23 vCPU-hours."]}}